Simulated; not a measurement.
{"formula": "HfH2", "space_group": "I4/mmm", "property": "electron–phonon coupling and superconductivity", "method": {"name": "Harmonic phonons and their coupling to the electrons by linear response in PBEsol, with spin–orbit coupling, and then the isotropic Eliashberg equations, with an assumed μ* of 0.13, the conventional value (arXiv:cond-mat/9604124), which we take at the phonons' root mean square energy", "program": "dft", "known_error": "In our tests on 11 heavy superconductors it gave 0.4 to 3.4 times the measured transition temperatures, and typically 0.8 times."}, "notes": ["The mesh of phonons stands for a supercell 13 Å wide. The electrons' smearing of 0.4 eV, with which the phonons were calculated, can hide a weak charge-density wave. For the sums over the Fermi surface, the phonons and their coupling were interpolated onto a much denser mesh.", "A transition temperature of zero means that none was found down to 0.1 K.", "It's in PBEsol since we don't run r²SCAN's linear response with spin–orbit coupling."], "caution": "Some of these results are doubtful; see the notes after them.", "structure": {"cell": {"a": 3.465, "c": 4.308}, "sites": [["Hf", "2a", 0, 0, 0], ["H", "4d", 0, 0.5, 0.25]], "relaxed_in": "r²SCAN", "starting_structure": "a measured one from the Crystallography Open Database"}, "values": {"electron_phonon_coupling_lambda": 0.19, "lambda_by_the_element_that_moves": {"Hf": 0.15, "H": 0.03}, "three_lowest_branches_share_of_lambda_percent": 82, "most_strongly_coupled_share_of_the_zone_that_gives_half_of_lambda_percent": 18, "superconducting_temperature_K": 0.0, "superconducting_temperature_at_other_mu_star_K": {"0.10": 0, "0.16": 0}, "superconducting_temperature_anisotropic_K": 0.0, "sommerfeld_coefficient_with_phonon_enhancement_mJ_per_K2_per_mol_of_formula_units": 1.2, "states_of_both_spins_at_fermi_level_per_eV_per_atom": 0.14, "plasma_energy_eV": 3.5, "root_mean_square_fermi_speed_1e6_m_per_s": 0.53, "coupling_weighted_logarithmic_mean_phonon_energy_meV": 17, "coupling_weighted_root_mean_square_phonon_energy_meV": 64, "lambda_times_mean_square_phonon_energy_meV2": 770, "phonon_energy_below_which_half_of_lambda_lies_meV": 13, "highest_phonon_energy_meV": 170}, "ground_state": {"method": "r²SCAN", "program": "dft", "energy_above_hull_meV_per_atom": 0, "magnetic_order": "none"}, "notes_on_the_results": {"notes": ["The values aren't for the structure given, but for the one to which it relaxes again in PBEsol without spin–orbit coupling, where its volume is 1.7% smaller.", "The density of states is averaged over much less than 0.1 eV, and a mean over that range differs from it.", "With an eighth of the points on the mesh for the Fermi surface, λ comes out 2% higher. The full mesh's density of states is within 3% of the converged one. The phonons' own mesh wasn't refined."]}, "run_times": {"this_property": ["PBEsol single point (3 atoms, 7×7×7 k-mesh): 4 s on 4 vCPUs (Intel Xeon).", "PBEsol relaxation, 2 runs (3 atoms): 5 s (12×12×12 k-mesh, 6 steps) and 13 s (8,192 k-points, 8 steps) on 4 vCPUs (Intel Xeon).", "PBEsol+SOC DFPT electron–phonon coupling with its ground state, Boltzmann resistivity and Eliashberg equations (3 atoms, 12×12×12 k-mesh, 4×4×4 q-mesh, 30×30×30 fine k- and q-mesh): 11 min on 60 vCPUs (AMD EPYC).", "Together these used 11 vCPU-hours."]}}